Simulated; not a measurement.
{"material": "amorphous SiO₂/largely crystalline HfO₂ with an oxide layer of 75% Ca and 25% Sn", "family": "dipole layers between amorphous silica and largely crystalline hafnia", "design": {"dopant": "Sn", "codopant": "Ca", "share": 75}, "added_cations_1e14_per_cm2": {"Ca": 5.44, "Sn": 1.81}, "method": "Learned potentials made this structure. NEP89 quenched the two films, and PET-MAD relaxed them, and then, with every mass set to 25 u, melted the middle of the stack at 5000 K, held it at 3200 K for 4.5 ps, cooled it to 1400 K in 9 ps and then to 100 K, and relaxed it. r²SCAN at 500 eV (PAW, Γ point, dipole correction) then relaxed it for up to 12 steps, towards 0.12 eV/Å. Atoms tagged 0 stayed where the potentials put them, and those tagged 2 moved as one body. The undoped stacks' and crystalline oxides' values were calculated beforehand in the DFT code, with the same PAW files. A threshold shift is the vacuum step of a blank, which is the same stack with a layer of HfO₂, less this stack's.", "check_against_measurements": "This method missed its check: for six elements, differences between mean shifts were 0.32 V off, where 0.25 was allowed and predicting no change gives 0.44. That supports a large change's direction, and not its size. The other quantities are unchecked. No measured shift was compared for Ca. No measured shift was compared for Sn.", "limits": "There is no silicon channel, gate metal or fixed charge, and the layer was put at the interface by hand. The potentials have no explicit long-range electrostatics. PET-MAD's energies favour large dipoles more than r²SCAN's do, so it probably exaggerates differences between layers. The slab's free faces can set its gap. The melt's height is fixed by an assumed volume for each oxide, which the added thickness mostly repeats.", "note": "This is one small glass. Its step scatters from glass to glass by 0.6 to 1.2 V, depending on the layer, so only the mean of many is a prediction. A state's shares are as the DFT code divides it among the atoms, and another division would give other shares.", "zero_of_the_shifts": "The blank only adds HfO₂ to HfO₂, which should shift nothing, yet its vacuum step lies 0.26 ± 0.05 V from that of the stack with no layer, for an unknown cause. So the zero of these shifts is unsure by about that much, and those from the blank were mostly more negative than the measured ones.", "threshold_shift_of_all_cells_V": {"mean": -0.666, "standard_error": 0.08, "cells": 123, "mean_from_the_stack_with_no_layer": -0.394}, "r2SCAN": {"vacuum_step_hafnia_less_silica_eV": -1.243, "slab_gap_eV": 3.622, "highest_filled_state_shares": {"Si": 0.03, "O": 0.94, "Hf": 0.0, "Ca": 0.03, "Sn": 0.0}, "lowest_empty_state_shares": {"Si": 0.07, "O": 0.58, "Hf": 0.03, "Ca": 0.06, "Sn": 0.26}, "threshold_shift_V": -0.849, "largest_force_left_eV_per_angstrom": 0.051, "dopants": {"Ca": {"effective_coordination_number": 4.79, "oxygen_bond_angstrom": 2.36, "share_of_its_oxygens_on_Si": 0.77, "share_of_its_oxygens_on_Hf": 0.42}, "Sn": {"effective_coordination_number": 4.96, "oxygen_bond_angstrom": 2.007, "share_of_its_oxygens_on_Si": 0.6, "share_of_its_oxygens_on_Hf": 0.4}}, "Si_O_Si_bridges": 38, "oxygens_on_one_Si": 20, "O_O_bonds": 0}, "structure_from_the_learned_potentials": {"cell_angstrom": [10.5, 10.5, 29.0], "elements": "Si O Si Si Si O O O O Si O O Si O O O O O Si O O Si O O Si Si O Si O Si O O O O Si O O Si O Si O O O Si Si O Si Si Si O Si O O O Si O O O O O O O O Si O O O O O Si O O O Hf Hf Hf Hf Hf Hf O Hf O Hf O O O O O Hf Hf O O O O Hf O O O Hf O O O O O Hf O O O O Hf Hf Hf Hf O O O O O O O O Hf O Hf O O O Hf O O O O Hf O O O O Hf O Hf O O Hf O Ca Ca Ca O Sn O Ca O Ca O O O O Ca O Sn O O", "tags": "111101100011101111100011001001100010010001111001001111000110010000110111121221211111212122211222211112121211212212112211112112211122112222221222111111111111111111", "positions_angstrom": [[5.328, 10.301, 16.796], [8.555, 9.831, 11.886], [7.377, 8.779, 12.1], [0.906, 7.325, 9.883], [8.864, 7.868, 6.492], [0.423, 0.412, 11.617], [0.839, 5.738, 10.33], [5.533, 2.681, 6.829], [7.373, 4.471, 6.189], [2.384, 2.802, 9.045], [3.273, 6.154, 14.829], [9.283, 3.995, 10.414], [4.349, 5.43, 12.066], [10.433, 10.126, 8.72], [3.31, 1.763, 9.826], [8.878, 1.158, 9.98], [9.793, 7.708, 10.056], [5.972, 1.875, 10.332], [8.281, 7.441, 9.556], [9.747, 3.645, 5.54], [7.304, 3.575, 8.633], [9.928, 2.061, 5.92], [2.691, 5.398, 12.417], [2.93, 3.2, 14.579], [4.35, 5.27, 8.949], [6.373, 3.944, 7.34], [1.789, 8.249, 10.875], [0.784, 9.171, 7.708], [3.167, 4.187, 8.83], [10.158, 4.324, 14.134], [0.153, 4.031, 12.524], [6.188, 0.344, 5.81], [8.029, 0.079, 7.656], [1.421, 7.861, 8.394], [0.322, 4.282, 10.88], [2.064, 2.247, 7.581], [4.922, 0.519, 8.163], [4.635, 10.425, 12.23], [10.311, 8.581, 6.571], [8.949, 4.845, 6.322], [3.718, 6.763, 9.029], [0.66, 5.581, 14.439], [5.44, 2.638, 15.436], [8.48, 4.548, 9.15], [4.782, 1.102, 9.683], [1.906, 10.106, 7.025], [2.13, 1.106, 6.448], [9.286, 0.732, 11.505], [5.07, 1.144, 6.663], [5.334, 5.141, 7.681], [2.064, 6.172, 13.737], [5.917, 9.45, 12.534], [4.487, 10.246, 10.618], [7.796, 5.91, 9.687], [7.746, 10.481, 6.05], [3.649, 1.097, 5.865], [9.071, 6.394, 5.817], [4.875, 4.982, 10.551], [1.403, 7.616, 13.477], [9.815, 1.931, 7.549], [0.899, 1.515, 5.45], [5.08, 10.407, 15.199], [9.45, 4.824, 7.879], [9.256, 0.728, 8.488], [8.181, 7.773, 7.977], [7.981, 8.925, 5.61], [0.03, 3.119, 15.1], [8.854, 1.856, 12.542], [8.751, 1.072, 5.333], [7.64, 5.198, 15.735], [7.179, 8.201, 10.53], [1.181, 3.127, 10.124], [2.044, 8.452, 16.516], [7.12, 9.151, 23.238], [5.204, 7.631, 18.596], [8.87, 6.567, 22.139], [5.368, 1.315, 22.136], [4.394, 4.488, 15.121], [5.368, 6.564, 22.14], [5.26, 6.241, 20.079], [5.822, 2.815, 17.443], [7.306, 4.039, 16.874], [7.292, 5.136, 19.546], [8.475, 9.327, 18.903], [1.867, 10.446, 23.607], [4.852, 1.402, 12.845], [0.123, 5.158, 21.66], [0.41, 0.733, 17.575], [0.12, 9.154, 23.239], [1.868, 6.565, 22.143], [0.116, 10.408, 21.655], [1.801, 3.878, 18.949], [1.874, 0.794, 19.95], [3.617, 10.403, 21.652], [0.12, 3.901, 23.241], [7.12, 2.428, 21.849], [1.867, 2.752, 23.664], [7.074, 6.764, 18.331], [9.056, 7.576, 17.998], [4.076, 0.54, 17.574], [6.144, 5.673, 15.274], [8.87, 8.002, 23.666], [0.287, 9.875, 14.103], [5.368, 10.444, 23.609], [7.124, 0.123, 19.528], [0.12, 7.684, 21.849], [8.902, 4.001, 19.275], [5.641, 3.902, 19.174], [8.867, 10.444, 23.613], [3.728, 0.02, 19.555], [8.87, 1.316, 22.138], [3.62, 9.151, 23.237], [10.482, 0.023, 19.401], [1.869, 8.005, 23.667], [5.633, 9.254, 19.639], [3.671, 6.311, 17.97], [7.121, 10.401, 21.653], [3.618, 7.677, 21.851], [0.202, 6.21, 17.947], [6.541, 0.762, 17.503], [3.304, 8.652, 19.061], [0.832, 9.888, 16.092], [0.119, 2.436, 21.846], [3.617, 4.826, 19.3], [8.538, 6.425, 16.256], [7.12, 7.678, 21.85], [8.866, 5.194, 23.61], [1.886, 7.457, 18.229], [8.99, 6.457, 20.004], [8.855, 1.135, 20.022], [5.369, 2.752, 23.663], [3.615, 5.151, 21.657], [0.132, 4.965, 19.546], [5.349, 1.248, 20.009], [7.117, 5.152, 21.655], [3.618, 2.428, 21.849], [5.367, 5.193, 23.613], [3.618, 3.9, 23.24], [8.871, 2.752, 23.666], [1.866, 1.317, 22.135], [5.593, 8.709, 16.896], [5.369, 8.003, 23.663], [7.119, 3.9, 23.238], [1.869, 5.195, 23.62], [4.697, 8.005, 10.35], [9.59, 7.566, 14.533], [6.665, 2.837, 12.152], [3.248, 9.935, 12.931], [1.375, 9.324, 12.478], [2.128, 0.873, 15.344], [5.488, 7.765, 14.389], [4.03, 3.801, 17.213], [0.646, 1.723, 13.55], [1.941, 6.232, 20.011], [5.049, 4.384, 13.107], [9.697, 8.736, 16.442], [7.681, 7.779, 13.292], [1.601, 2.708, 16.806], [0.414, 8.639, 18.952], [3.922, 1.449, 14.663], [4.77, 6.96, 12.342], [8.57, 4.735, 14.368]]}, "structure_after_r2SCAN": {"cell_angstrom": [10.5, 10.5, 29.0], "elements": "Si O Si Si Si O O O O Si O O Si O O O O O Si O O Si O O Si Si O Si O Si O O O O Si O O Si O Si O O O Si Si O Si Si Si O Si O O O Si O O O O O O O O Si O O O O O Si O O O Hf Hf Hf Hf Hf Hf O Hf O Hf O O O O O Hf Hf O O O O Hf O O O Hf O O O O O Hf O O O O Hf Hf Hf Hf O O O O O O O O Hf O Hf O O O Hf O O O O Hf O O O O Hf O Hf O O Hf O Ca Ca Ca O Sn O Ca O Ca O O O O Ca O Sn O O", "tags": "111101100011101111100011001001100010010001111001001111000110010000110111121221211111212122211222211112121211212212112211112112211122112222221222111111111111111111", "positions_angstrom": [[6.252, 10.427, 16.404], [8.973, 9.743, 11.856], [7.665, 8.834, 12.023], [1.007, 7.271, 9.859], [8.864, 7.868, 6.492], [0.749, 0.403, 11.438], [0.963, 5.687, 10.282], [5.533, 2.681, 6.829], [7.373, 4.471, 6.189], [2.384, 2.802, 9.045], [3.682, 6.207, 14.75], [9.296, 4.045, 10.433], [4.666, 5.456, 12.029], [10.433, 10.126, 8.72], [3.342, 1.785, 9.835], [8.952, 1.148, 10.002], [9.888, 7.612, 10.047], [6.033, 1.933, 10.27], [8.373, 7.424, 9.536], [9.747, 3.645, 5.54], [7.304, 3.575, 8.633], [9.928, 2.061, 5.92], [3.024, 5.403, 12.383], [3.494, 3.376, 14.802], [4.35, 5.27, 8.949], [6.373, 3.944, 7.34], [1.944, 8.173, 10.808], [0.784, 9.171, 7.708], [3.167, 4.187, 8.83], [10.536, 4.315, 14.065], [0.397, 4.038, 12.442], [6.188, 0.344, 5.81], [8.029, 0.079, 7.656], [1.421, 7.861, 8.394], [0.373, 4.268, 10.82], [2.064, 2.247, 7.581], [4.922, 0.519, 8.163], [4.904, 10.458, 12.179], [10.311, 8.581, 6.571], [8.949, 4.845, 6.322], [3.718, 6.763, 9.029], [1.048, 5.559, 14.354], [6.1, 2.814, 15.342], [8.475, 4.555, 9.149], [4.828, 1.146, 9.667], [1.906, 10.106, 7.025], [2.13, 1.106, 6.448], [9.607, 0.688, 11.448], [5.07, 1.144, 6.663], [5.334, 5.141, 7.681], [2.431, 6.194, 13.692], [6.286, 9.632, 12.409], [4.627, 10.276, 10.581], [7.802, 5.923, 9.68], [7.746, 10.481, 6.05], [3.649, 1.097, 5.865], [9.071, 6.394, 5.817], [5.009, 4.976, 10.48], [1.744, 7.632, 13.415], [9.815, 1.931, 7.549], [0.899, 1.515, 5.45], [5.812, 10.599, 14.868], [9.45, 4.824, 7.879], [9.256, 0.728, 8.488], [8.181, 7.773, 7.977], [7.981, 8.925, 5.61], [0.48, 3.084, 14.959], [9.202, 1.806, 12.498], [8.751, 1.072, 5.333], [8.193, 5.28, 15.653], [7.355, 8.288, 10.479], [1.137, 3.073, 10.05], [2.93, 8.601, 16.099], [8.064, 9.244, 22.84], [6.089, 7.715, 18.205], [9.814, 6.66, 21.741], [6.311, 1.409, 21.738], [4.96, 4.684, 15.209], [6.311, 6.658, 21.742], [6.116, 6.37, 19.692], [6.467, 2.76, 17.431], [7.913, 4.216, 16.907], [8.172, 5.154, 19.106], [9.441, 9.352, 18.643], [2.81, 10.539, 23.209], [4.986, 1.479, 12.718], [1.066, 5.252, 21.262], [1.144, 0.785, 17.27], [1.063, 9.247, 22.84], [2.811, 6.659, 21.745], [1.059, 10.501, 21.256], [2.633, 3.934, 18.736], [2.808, 0.845, 19.546], [4.56, 10.496, 21.254], [1.063, 3.995, 22.842], [8.063, 2.522, 21.45], [2.81, 2.845, 23.266], [7.96, 6.896, 18.054], [9.949, 7.586, 17.687], [5.036, 0.771, 17.214], [6.703, 5.836, 15.275], [9.814, 8.096, 23.268], [0.75, 10.008, 13.928], [6.311, 10.537, 23.211], [8.079, 0.164, 19.127], [1.063, 7.777, 21.45], [9.832, 4.074, 18.91], [6.467, 3.97, 19.07], [9.81, 10.538, 23.215], [4.648, 0.07, 19.171], [9.813, 1.409, 21.74], [4.563, 9.245, 22.839], [11.38, 0.033, 19.08], [2.812, 8.099, 23.269], [6.524, 9.35, 19.257], [4.593, 6.35, 17.517], [8.064, 10.495, 21.255], [4.561, 7.771, 21.453], [1.128, 6.256, 17.538], [7.502, 0.774, 17.113], [4.21, 8.744, 18.588], [1.544, 9.921, 15.818], [1.062, 2.529, 21.448], [4.471, 4.937, 19.032], [9.269, 6.419, 16.025], [8.063, 7.772, 21.451], [9.809, 5.287, 23.212], [2.808, 7.506, 17.744], [9.914, 6.525, 19.623], [9.77, 1.21, 19.637], [6.312, 2.845, 23.265], [4.558, 5.244, 21.259], [1.03, 5.061, 19.188], [6.296, 1.38, 19.512], [8.06, 5.246, 21.257], [4.561, 2.522, 21.451], [6.31, 5.286, 23.214], [4.561, 3.994, 22.842], [9.814, 2.846, 23.268], [2.809, 1.411, 21.737], [6.419, 8.823, 16.492], [6.312, 8.096, 23.265], [8.062, 3.993, 22.84], [2.812, 5.288, 23.221], [4.836, 8.033, 10.243], [9.962, 7.695, 14.26], [6.982, 2.804, 12.053], [3.654, 9.697, 12.861], [1.755, 9.332, 12.353], [2.716, 0.954, 15.035], [5.775, 7.893, 14.238], [4.769, 3.812, 17.218], [1.072, 1.755, 13.336], [2.885, 6.362, 19.606], [5.447, 4.486, 13.093], [10.431, 8.754, 16.135], [7.912, 7.811, 13.209], [2.085, 2.785, 16.6], [1.366, 8.697, 18.501], [4.533, 1.654, 14.672], [5.089, 7.001, 12.212], [8.946, 4.662, 14.28]]}, "run_times": ["melt and quench of 2 cells with the learned potential PET-MAD, 64 runs (162 atoms): 1,901 to 6,134 s each on 4 vCPUs (AMD EPYC, Intel Xeon).", "r²SCAN relaxation, 128 runs (162 atoms): 123 to 1,045 s each on 16 vCPUs (AMD EPYC, Intel Xeon).", "HSE06 single point, 4 runs (162 atoms): 644 to 1,051 s each on 16 vCPUs (Intel Xeon)."]}